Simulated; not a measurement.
{"formula": "CuAlS0.75Se1.25", "space_group": "I-42d", "property": "random alloy", "of": {"alloy": "CuAl(S1-xSex)2", "x": 0.625}, "method": {"name": "r²SCAN on a special quasirandom cell of 112 atoms, at 0 K and without the entropy of mixing; the gap is HSE06's without spin–orbit coupling, self-consistent on one k-point, plus what a dense mesh adds in the end members, and with degenerate band edges averaged", "program": "The DFT code, and icet 4.0 for the arrangement", "known_error": "In our tests on 14 alloys of tetrahedral semiconductors, the gap (with spin–orbit coupling, where that was calculated) was on average 0.2 eV narrower than the measured one (mostly at low temperature); outside the nitrides the bowing was on average 0.1 eV off, and usually too small; and six alloys' interaction parameters lay on average 0.03 eV from those fitted to phase diagrams, usually above."}, "notes": ["The distances are means over each shared site's 4 nearest atoms.", "The formation energy is relative to fcc Cu, fcc Al, orthorhombic S₈ and trigonal Se.", "Our list of phases has no other structure of this formula, so none was compared."], "values": {"band_gap_eV": 2.57, "band_gap_with_spin_orbit_eV": 2.56, "gap_type": "direct", "valence_top_at": "Γ", "conduction_bottom_at": "Γ", "bowing_at_this_x_eV": 0.17, "end_members_gaps_in_this_structure_eV": {"CuAlS2": 3.16, "CuAlSe2": 2.28}, "mixing_energy_meV_per_atom": 7.3, "interaction_parameter_eV_per_shared_site": 0.062, "formation_energy_eV_per_atom": -0.828, "density_g_per_cm3": 4.36, "volume_Å3_per_atom": 20.33, "volume_above_vegards_law_percent": -0.1, "mean_nearest_neighbour_distances_Å": {"Cu–S": 2.3, "Cu–Se": 2.43, "Al–S": 2.28, "Al–Se": 2.39}}, "structure": {"cell": {"a": 5.481, "c": 10.828}, "sites": [["Cu", "4a", 0, 0, 0], ["Al", "4b", 0, 0, 0.5], [{"S": 0.375, "Se": 0.625}, "8d", 0.2541, 0.25, 0.125]], "relaxed_in": "r²SCAN", "starting_structure": "one between the relaxed CuAlS2 and CuAlSe2, both begun in the structure of CuAlS2, which is a measured one from the Crystallography Open Database"}, "ground_state": {"method": "r²SCAN", "program": "dft", "energy_above_hull_meV_per_atom": 7}, "notes_on_the_results": {"notes": ["The structure is the supercell's average, in CuAlS2's symmetry, and the atoms lie up to 0.22 Å from its sites. A learned potential took the relaxation's first steps, and DFT finished it."]}, "run_times": {"this_property": ["r²SCAN single point, 6 runs (8 atoms): from 9 s (75 k-points, spin-polarised) to 15 s (112 k-points) on 4 vCPUs (AMD EPYC), summing to 65 s.", "r²SCAN relaxation, 2 runs (8 atoms, 75 k-points, 4 steps): 9 to 10 s each on 4 vCPUs (AMD EPYC).", "r²SCAN relaxation (112 atoms, 2×2×2 k-mesh, 4 steps): 2.3 min on 16 vCPUs (AMD EPYC).", "r²SCAN single point with band energies, 6 runs (8 atoms): from 5 s (14 k-points, bands at 2 k-points) to 11 s (75 k-points, bands at 38 k-points) on 4 vCPUs (AMD EPYC), summing to 49 s.", "r²SCAN single point with band energies (112 atoms, 1 k-point, bands at 1 k-point): 35 s on 16 vCPUs (AMD EPYC).", "The learned potential PET-MAD, first guess at the structure, which DFT may not use (8 atoms): 13 s on 4 vCPUs (AMD EPYC).", "The learned potential PET-MAD, relaxations of the shaken end members, with the choice of their supercell (112 atoms): 81 s on 4 vCPUs (AMD EPYC).", "HSE06 single point with band energies, 4 runs (8 atoms, bands at 2 k-points): from 13 s (75 k-points) to 34 s (5×5×5 k-mesh) on 16 vCPUs (AMD EPYC), summing to 79 s.", "icet and the learned potential PET-MAD, search for a special quasirandom structure, and its relaxation to start DFT from (112 atoms): 52 s on 4 vCPUs (Intel Xeon).", "r²SCAN+SOC single point with band energies, 2 runs (8 atoms, 14 k-points, bands at 2 k-points): 12 to 18 s each on 4 vCPUs (AMD EPYC).", "HSE06 single point with unfolded bands (112 atoms, 1 k-point, bands at 1 k-point): 17 min on 32 vCPUs (AMD EPYC).", "Together these used 10 vCPU-hours.", "Its runs, timed or not, include those on its pure end members."]}}